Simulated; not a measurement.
{"formula": "Sc2Zr", "space_group": "R32", "property": "a calculation that gave no result", "of": {"calculation": "magnetocrystalline anisotropy", "settings": {"functional": "r2SCAN", "self-consistent": false}}, "method": {"name": "magnetocrystalline anisotropy, for the crystal as relaxed in r²SCAN", "program": "dft"}, "caution": "The crystal's structure or ground state is in some doubt; see the notes after the results.", "structure": {"cell": {"a": 5.693, "c": 15.522}, "sites": [["Sc", "3a", 0, 0, 0], ["Sc", "9e", 0.6715, 0, 0.5], ["Zr", "6c", 0, 0, 0.3312]], "relaxed_in": "r²SCAN", "starting_structure": "a calculated one from the Alexandria database"}, "ground_state": {"method": "r²SCAN", "program": "dft", "energy_above_hull_meV_per_atom": 20, "magnetic_order": "ferrimagnetic"}, "notes_on_the_results": {"notes": ["The anisotropy is not settled, since the spins' response to spin–orbit coupling could not be solved.", "The remaining notes are on the crystal's structure and ground state.", "Another structure of this formula, one from the Materials Project in space group C2/m, lies 15 meV per atom below the crystal.", "DFT often gives a metal weak moments that the real one lacks, so this one's may not be real."]}, "run_times": {"this_calculation": ["r²SCAN single point with force-theorem magnetic anisotropy, stopped by an error (6 atoms, 320 k-points, spin-polarised): 35 s on 16 vCPUs (Intel Xeon)."]}}